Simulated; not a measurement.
{"formula": "Gd2YCuAl3Si2", "space_group": "Amm2", "property": "electric field gradients and quadrupole couplings", "method": {"name": "r²SCAN", "program": "dft", "known_error": "In our tests on 74 crystals, none a known magnet or with a U, 83 quadrupole couplings lay typically 10% from the measured ones, but small ones can be far off, and in four salts with nearly degenerate d orbitals Fe's Mössbauer splittings were mostly 1.6 to 3 times too large."}, "notes": ["The gradients are for atoms at rest. Vzz is the tensor's principal value of largest size. A coupling is the size of eQVzz/h, for the isotope's tabulated quadrupole moment Q (Stone, IAEA, INDC(NDS)-0833, 2021). A site's number counts its element's sites in the structure's order.", "Spin–orbit coupling is left out, which can move the gradients at and beside Gd. In our tests it moved some heavy elements' by next to nothing, and Bi's in Bi₂Se₃ by over half.", "The gradient at Gd is less sure than the known error says: in our tests on three metals, Gd's was 0.4 to 1.6 times the measured one.", "The gradients are those of the magnetic state, whose order, uneven filling of the orbitals or slight distortion can give a site a gradient or an asymmetry that the structure's symmetry forbids. Where it makes a site's atoms differ, the largest is given. An NQR line leaves out the hyperfine field of that order, which would split it.", "The remaining notes are on the crystal's structure and ground state.", "r²SCAN can choose the wrong magnetic order in a metal."], "caution": "Some of these results are doubtful; see the notes after them.", "values": {"sites": {"Gd": {"Vzz_1e21_V_per_m2": 5.99, "asymmetry": 0.35, "isotope": "155Gd", "quadrupole_coupling_size_MHz": 184, "highest_NQR_line_MHz": 93.9}, "Y": {"Vzz_1e21_V_per_m2": 2.71, "asymmetry": 0.56}, "Cu": {"Vzz_1e21_V_per_m2": -1.12, "asymmetry": 0.12, "Vzz_axis": "along a", "isotope": "63Cu", "quadrupole_coupling_size_MHz": 5.97, "highest_NQR_line_MHz": 2.99}, "Al1": {"Vzz_1e21_V_per_m2": 0.83, "asymmetry": 0.61, "isotope": "27Al", "quadrupole_coupling_size_MHz": 2.96, "highest_NQR_line_MHz": 0.836}, "Al2": {"Vzz_1e21_V_per_m2": 0.82, "asymmetry": 0.88, "isotope": "27Al", "quadrupole_coupling_size_MHz": 2.9, "highest_NQR_line_MHz": 0.783}, "Si": {"Vzz_1e21_V_per_m2": -3.84, "asymmetry": 0.05}}}, "structure": {"cell": {"a": 4.195, "b": 11.995, "c": 6.936}, "sites": [["Gd", "4d", 0, 0.2032, 0], ["Y", "2a", 0, 0, 0.3907], ["Cu", "2a", 0, 0, 0.7942], ["Al", "2b", 0.5, 0, 0.0322], ["Al", "4e", 0.5, 0.1175, 0.6789], ["Si", "4e", 0.5, 0.1656, 0.297]], "relaxed_in": "r²SCAN", "starting_structure": "a calculated one from the Open Quantum Materials Database"}, "ground_state": {"method": "r²SCAN", "program": "dft", "energy_above_hull_meV_per_atom": 22, "magnetic_order": "antiferromagnetic"}, "notes_on_the_results": {"notes": ["By Löwdin's projections, Cu's d orbitals hold 9.67 electrons, and dxy + dx²−y² − (dxz + dyz)/2 − dz² is +0.02, with z along the axis of Vzz. These counts move charge from anions to cations, so they compare only between sites with like neighbours, and to about 0.03 electron. A positive imbalance makes Vzz more positive, but uneven p orbitals, which aren't counted, often outweigh it.", "At Gd, Y, Al1, Al2 and Si, a coarser mesh of k-points may change the gradient by up to a quarter, or by 0.04 × 10²¹ V/m² where it is small.", "Where the asymmetry is near 1, Vzz's sign and axis say little."]}, "run_times": {"this_property": ["r²SCAN single point with electric field gradients, 2 runs (18 atoms, spin-polarised): 88 s (288 k-points) and 1.9 min (576 k-points) on 16 vCPUs (Intel Xeon).", "r²SCAN single point (18 atoms, 240 k-points, spin-polarised): 85 s on 16 vCPUs (Intel Xeon).", "Together these used 77 vCPU-minutes."]}}